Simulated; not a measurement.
{"formula": "Rb6SnCl8", "space_group": "R-3", "property": "relaxed structure and formation energy", "method": {"name": "r²SCAN+rVV10", "program": "dft"}, "notes": ["A learned potential took the relaxation's first steps, and DFT finished it. No distortion of lower symmetry was looked for, except any that an order of spins or orbitals brings, so the crystal may be unstable against one.", "The values with spin–orbit coupling rest on a further run, with no atom moved. All the others leave it out.", "The hull is built from a list of measured and predicted phases of these elements, in the same method. Most of those were relaxed by a learned potential and then loosely by DFT, which in a few left the potential's cell as it was.", "A label such as Cl1 counts that element's sites, in the structure's order.", "The formation energy is relative to bcc Rb, grey Sn and Cl₂ molecules.", "Our list of phases has no other structure of this formula, so none was compared.", "The gap of a halide in r²SCAN+rVV10 is typically 25 to 35% too narrow, by our tests.", "With spin–orbit coupling a gap in r²SCAN+rVV10 is usually too narrow, so it needn't be nearer the real one than the gap without."], "values": {"formation_energy_eV_per_atom": -2.058, "energy_above_hull_meV_per_atom": 35, "cohesive_energy_eV_per_atom": 3.32, "band_gap_eV": 4.12, "gap_is_direct": false, "least_direct_gap_eV": 4.18, "density_g_per_cm3": 3.07, "volume_Å3_per_atom": 33.03, "magnetic_order": "none", "formation_energy_with_spin_orbit_eV_per_atom": -2.056, "band_gap_with_spin_orbit_eV": 3.99, "least_direct_gap_with_spin_orbit_eV": 4.05, "dimensions_of_bonding": 3, "is_polar": false, "nearest_neighbours_Å": {"Sn–Cl": 2.85, "Rb–Cl": 3.26}, "neighbours": {"Rb": "7 Cl at 3.26 to 3.45 Å", "Sn": "6 Cl at 2.85 Å [SnCl₆ octahedron]", "Cl1": "6 Rb (3 at 3.26 and 3 at 3.33 Å)", "Cl2": "1 Sn at 2.85 Å and 5 Rb at 3.26 to 3.45 Å"}, "shortest_distances_of_other_pairs_Å": {"Rb–Rb": 3.65}, "lowest_mixture_of_other_formulas": [{"formula": "Rb3SnCl5", "space_group": "Pnma", "share_of_atoms": 0.6, "formation_energy_eV_per_atom": -1.968, "structure_is_by_analogy": true}, {"formula": "RbCl", "space_group": "Pm-3m", "share_of_atoms": 0.4, "formation_energy_eV_per_atom": -2.282, "structure_is_from": "the Materials Project"}], "energy_above_that_mixture_meV_per_atom": 35}, "structure": {"cell": {"a": 9.484, "c": 19.081}, "sites": [["Rb", "18f", 0.0161, 0.4047, 0.9197], ["Sn", "3a", 0, 0, 0], ["Cl", "6c", 0, 0, 0.3421], ["Cl", "18f", 0.0085, 0.2518, 0.0846]], "relaxed_in": "r²SCAN+rVV10", "before_relaxation": {"source": "a calculated one from the Alexandria database", "space_group": "R-3", "cell": {"a": 9.727, "c": 19.581}, "sites": [["Rb", "18f", 0.0194, 0.4037, 0.9194], ["Sn", "3a", 0, 0, 0], ["Cl", "6c", 0, 0, 0.3406], ["Cl", "18f", 0.0112, 0.2493, 0.0842]]}}, "notes_on_the_results": {"notes": ["The RbCl in the mixture lies 5 meV per atom below its usual form, which is in space group Fm-3m (COD 9009736).", "The relaxed crystal is itself among the listed phases, one from Alexandria.", "No moments survive from a start with parallel spins.", "The band gap is indirect, from the zone-boundary point k = (0, 0, 1.5) to the zone-boundary point k = (0.5, 0, 0.5). The least direct gap lies at the zone-boundary point k = (0, 0, 1.5). Here k is in the reciprocal axes of the conventional cell."], "on_the_method": {"known_error": "On compounds with a large volume per atom in our tests, it missed measured formation enthalpies by 0.06 eV per atom and volumes by 1.7% on average. Its competing phases and elements may have used any of our builds. Put on one zero, their energies agreed within 0.13 meV per atom in nine of ten, but about one magnetic run in fifty ended in another state."}}, "run_times": {"relaxation_and_ground_state": ["The learned potential PET-MAD, first guess at the structure, which DFT may not use (15 atoms): 14 s on 4 vCPUs (AMD EPYC).", "r²SCAN+rVV10 single point, 2 runs (15 atoms): 7 s (16 k-points) and 14 s (3×3×3 k-mesh, spin-polarised) on 4 vCPUs (Intel Xeon).", "r²SCAN+rVV10 single point (15 atoms, 80 k-points): 5 s on 16 vCPUs (Intel Xeon).", "r²SCAN+rVV10 relaxation (15 atoms, 3×3×3 k-mesh, 5 steps): 10 s on 16 vCPUs (Intel Xeon).", "r²SCAN+rVV10 single point with band energies, 2 runs (15 atoms, 3×3×3 k-mesh): 4 s (bands at 34 k-points) and 8 s (bands at 44 k-points) on 16 vCPUs (AMD EPYC).", "r²SCAN+rVV10+SOC single point with band energies, 2 runs (15 atoms, 16 k-points): 5 s (bands at 9 k-points) and 13 s (with a search for the band edges over many further k-points) on 16 vCPUs.", "Together these used 14 vCPU-minutes."]}}